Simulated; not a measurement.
{"formula": "CsK2ZnH5", "space_group": "I4/mcm", "property": "band gap", "method": {"name": "HSE06, without phonons or spin–orbit coupling, but for the values that name the coupling", "program": "dft", "known_error": "In our tests on 150 semiconductors to which it gave 1 to 4 eV, HSE06 missed the measured gap by 0.3 eV on average, and was up to about 1 eV too narrow in ionic ones."}, "notes": ["HSE06's band edges were sought on its k-mesh, at points where the ground state's bands lie at or near their edges, and where its own levels pointed to a narrower gap. So a place that symmetry doesn't fix is usually taken from those bands, and is only rough.", "Coordinates of k are in the reciprocal axes of the conventional cell."], "structure": {"cell": {"a": 7.695, "c": 11.66}, "sites": [["Cs", "4a", 0, 0, 0.25], ["K", "8h", 0.1782, 0.6782, 0], ["Zn", "4b", 0, 0.5, 0.25], ["H", "4c", 0, 0, 0], ["H", "16l", 0.1202, 0.6202, 0.3371]], "relaxed_in": "r²SCAN", "starting_structure": "a calculated one from the Alexandria database"}, "values": {"band_gap_eV": 3.95, "gap_type": "indirect", "valence_top_at": "Γ", "conduction_bottom_at": "near k = (0.26, 0, 0)", "least_direct_gap_eV": 4.0, "least_direct_gap_at": "Γ", "band_gap_with_spin_orbit_eV": 3.95}, "ground_state": {"method": "r²SCAN", "program": "dft", "energy_above_hull_meV_per_atom": 14, "band_gap_eV": 3.35, "magnetic_order": "none"}, "notes_on_the_results": {"notes": ["At their nearest, the two edges' k-points lie 0.21 Å⁻¹ apart.", "Spin–orbit coupling doesn't change the gap in r²SCAN on this structure, and so is taken not to change HSE06's."]}, "run_times": {"this_property": ["HSE06 single point with band energies (18 atoms, 16 k-points, bands at 2 k-points): 18 s on 16 vCPUs (Intel Xeon).", "r²SCAN+SOC single point with band energies (18 atoms, 3×3×3 k-mesh, with a search for the band edges over many further k-points): 10 s on 16 vCPUs (Intel Xeon).", "Together these used 7.5 vCPU-minutes.", "Of these, the runs added for a study of the band edges with spin–orbit coupling (methods run: r²SCAN+SOC) used 2.7 vCPU-minutes.", "A calculation may also rest on runs that weren't added for it."]}}